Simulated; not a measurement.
{"material": "amorphous Si₆₁H₃₄C₅ at 2.059 g/cm³", "nominal_atomic_percent": {"C": 5.0, "H": 34.0, "Si": 61.0}, "how_its_cells_were_made": "Learned potentials (NEPs) cooled 6 melts of about 130 atoms (starting temperature 2200 to 2400 K) at 4.8 to 21 K/ps, at the stated density. Of several coolings of each, the amorphous one of lowest energy was annealed by the learned potential PET-MAD. The amorphous ones were 6 from NEP89. VASP, in r²SCAN+rVV10 without spin, then relaxed each glass's atoms at 0 K. Springs hindered gas molecules from forming while it was hot. The density is an input. So fast a quench leaves far more dangling bonds than a real film has, and the composition may really crystallise or unmix.", "caution": "Some of these results are doubtful; see the notes after them.", "remarks": ["Some of these results are doubtful; see the notes after them."], "cell": "Number 4 of 6. One cell's values scatter about the glass's.", "atoms_in_the_cell": {"C": 7, "H": 44, "Si": 79}, "structure": {"method": "A learned potential's quench, last relaxed in r²SCAN+rVV10 by our DFT code.", "cubic_cell_side_angstrom": 12.37, "positions_angstrom": {"C": [[5.39, 1.91, 3.97], [5.69, 11.55, 6.12], [2.95, 0.78, 6.08], [6.35, 2.51, 9.37], [6.55, 4.57, 5.77], [5.06, 0.1, 11.19], [4.99, 2.6, 8.71]], "H": [[5.47, 1.01, 11.63], [1.62, 3.38, 5.66], [5.29, 2.89, 4.42], [5.39, 1.16, 4.75], [4.42, 5.86, 8.12], [3.43, 4.42, 10.6], [6.48, 11.96, 5.49], [3.27, 0.14, 5.26], [7.34, 3.94, 5.35], [6.86, 1.88, 0.32], [2.9, 0.13, 1.59], [1.87, 0.72, 6.16], [3.38, 0.44, 7.01], [4.56, 1.74, 3.29], [7.02, 1.8, 6.72], [3.79, 10.58, 7.01], [5.13, 5.45, 11.4], [2.52, 2.71, 8.02], [4.42, 11.53, 3.69], [2.24, 0.08, 9.22], [4.99, 2.13, 7.73], [4.68, 3.64, 8.58], [1.65, 0.62, 3.47], [5.35, 3.83, 2.33], [4.52, 0.36, 10.28], [5.8, 5.31, 9.5], [7.11, 3.04, 8.79], [3.71, 4.53, 6.26], [6.34, 2.95, 10.37], [2.98, 2.55, 1.11], [2.06, 1.94, 11.53], [5.95, 3.96, 6.45], [5.4, 12.18, 1.61], [8.16, 0.42, 0.4], [5.39, 12.35, 6.81], [3.24, 1.81, 5.88], [4.22, 2.12, 9.31], [4.35, 12.05, 11.9], [7.06, 6.68, 12.0], [3.19, 3.63, 4.28], [4.85, 11.29, 5.5], [6.33, 1.87, 3.41], [5.89, 4.88, 4.95], [6.69, 1.47, 9.47]], "Si": [[9.62, 4.48, 3.22], [3.6, 5.87, 6.88], [12.15, 0.14, 0.56], [2.53, 5.13, 11.56], [0.58, 7.91, 2.12], [10.71, 7.76, 2.89], [0.93, 8.44, 12.26], [4.31, 7.66, 5.54], [9.56, 6.2, 1.6], [10.01, 2.27, 7.9], [9.82, 9.89, 6.4], [0.4, 5.39, 10.59], [0.84, 2.39, 10.8], [11.85, 0.58, 10.71], [7.87, 11.5, 3.38], [3.07, 9.41, 6.47], [9.95, 10.14, 10.91], [7.14, 9.9, 0.28], [9.06, 9.54, 4.15], [7.3, 6.02, 6.69], [7.09, 5.87, 9.03], [1.14, 11.64, 9.84], [11.78, 7.4, 10.93], [8.5, 11.56, 1.16], [3.09, 4.71, 3.27], [0.32, 1.2, 3.8], [7.45, 8.12, 9.39], [7.27, 8.09, 3.72], [2.1, 10.36, 11.53], [9.01, 0.85, 4.44], [9.4, 8.2, 7.93], [11.54, 1.86, 1.95], [4.47, 7.54, 1.29], [1.15, 10.02, 2.91], [0.73, 7.58, 5.46], [9.75, 1.33, 10.05], [0.24, 2.91, 5.37], [2.09, 8.55, 8.38], [9.02, 5.06, 10.11], [1.47, 6.54, 7.41], [9.73, 6.65, 11.72], [11.14, 10.25, 2.84], [11.67, 3.86, 11.91], [7.89, 2.82, 0.84], [8.43, 8.5, 11.42], [8.53, 11.72, 9.94], [3.54, 8.92, 10.2], [11.88, 11.08, 6.38], [11.79, 4.66, 3.97], [9.31, 2.28, 2.6], [2.39, 3.91, 1.23], [6.43, 10.19, 7.14], [1.61, 6.47, 3.61], [10.61, 10.84, 0.68], [6.37, 11.18, 10.82], [11.1, 8.9, 9.36], [12.04, 1.42, 7.15], [9.6, 6.22, 6.69], [0.09, 3.96, 1.72], [11.05, 12.07, 4.42], [7.76, 5.91, 3.02], [8.37, 1.18, 6.66], [5.9, 9.14, 2.04], [3.94, 6.83, 3.41], [9.41, 3.2, 11.44], [6.53, 4.49, 1.7], [0.25, 4.85, 8.38], [6.53, 8.13, 5.94], [1.12, 2.72, 8.5], [5.85, 6.02, 0.18], [11.07, 6.67, 4.93], [8.42, 11.36, 7.59], [5.64, 9.6, 9.27], [10.32, 4.61, 8.19], [2.98, 7.39, 11.89], [5.57, 11.29, 2.79], [0.37, 10.11, 8.35], [1.85, 11.52, 1.19], [1.2, 9.88, 5.22]]}}, "density": {"method": "It's an input.", "g_per_cm3": 2.06}, "pressure": {"method": "The static pressure at that density, in r²SCAN+rVV10 by our DFT code.", "known_error": "It was within 1.5 GPa of VASP's in 19 films. It depends on the quench, and isn't a prediction of a deposited film's stress.", "gpa": 3.9}, "thermal_conductivity": {"method": "Calculated by the harmonic theory of Allen and Feldman, in r²SCAN+rVV10 without spin, by our plane-wave PAW DFT code. That relaxed the cell's atoms again at its volume, to 0.003 eV/Å, and found its force constants by perturbation theory, at 500 eV and the k-point (¼, ¼, ¼). They were interpolated to 4×4×4 wavevectors, with the long-ranged forces of the Born charges. A mode's diffusivity sums its couplings to the others by the heat flux, and we gave that sum's delta function a Gaussian's standard deviation of 1.1 meV, which is four spacings of the lower half of the modes. The modes have Bose–Einstein statistics, and the structure is frozen at every temperature. Anharmonicity, the long free paths of sound waves, any electrons' heat and a film's interfaces are left out.", "known_error": "It failed its check, and can read far too low. For 17 films of silicon nitride, silicon and carbon at room temperature, it gave a median 0.7 of the measured value, and 0.4 to 1.0 for eight in ten. It told them apart no better than one constant does. Hydrogenated silicon came out at a third of the measured value, and a bulk diamond-like carbon at under a tenth. Three carbon films read 0.8 to 1.5 at room temperature, and 0.4 to 0.9 at 100 K.", "at_300_k_w_per_m_k": 0.506, "along_x_y_and_z_at_300_k_w_per_m_k": [0.399, 0.477, 0.641], "by_temperature_w_per_m_k": {"100 K": 0.321, "150 K": 0.407, "200 K": 0.456, "250 K": 0.486, "300 K": 0.506, "400 K": 0.527, "500 K": 0.538, "600 K": 0.545}}, "dielectric_response": {"method": "Perturbation theory in r²SCAN+rVV10 by our DFT code, on a shifted 2×2×2 mesh, with the ions' part from the harmonic modes at Γ. One soft mode can dominate that part in a cell.", "known_error": "These weren't checked against measurements, and defect levels in a quenched cell's gap can inflate them. In 16 cells the electronic constant was a median 7% above that of a method in VASP, and the static one 11%.", "electronic_dielectric_constant": 12.4, "static_dielectric_constant": 13.7, "mean_born_charges_e": {"C": -0.45, "H": -0.26, "Si": 0.19}}, "notes_on_the_results": {"caution": ["Some or all of this glass's cells have partly unmixed, into domains about as wide as a cell. So the values can depend on the cell's size, and needn't be a uniform glass's."], "remarks": ["The cells together hold free molecules, which a real film might lose: 6 C2H6, 21 CH4."]}, "run_times": ["r²SCAN+rVV10 relaxation, perturbation theory with a field and Allen–Feldman sums in our DFT code (130 atoms): 1,859 s on 16 vCPUs (AMD EPYC)."]}